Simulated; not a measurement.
{"formula": "HgTe", "space_group": "F-43m", "property": "the optical frequencies, with the atoms that move in each", "method": {"name": "lattice dynamics at Γ, starting from the crystal as relaxed in optB86b-vdW", "program": "VASP 6.6.1", "run_in": "optB86b-vdW", "as_run": ["VASP calculated the vibrations at Γ from displacements in optB86b-vdW, for the relaxed crystal."], "in_general": "The harmonic frequencies at the zone centre of the primitive cell are calculated in the ground state's own method and magnetic order, for a metal or an insulator. They leave out the longitudinal shift, anharmonicity and the rest of the zone, so they can't show that a crystal is stable. Against 15 or more crystals' measurements, r²SCAN's and HSE06's highest frequency was typically 2 or 3% off, more if soft. Our DFT code gives the force constants, or VASP the forces on displaced atoms, from which our own scripts take them. The scripts impose the crystal's symmetry and the acoustic sum rule, and find the modes."}, "notes": ["VASP calculated the vibrations at Γ from displacements in optB86b-vdW, for the relaxed crystal."], "structure": {"cell": {"a": 6.579}, "sites": [["Hg", "4a", 0, 0, 0], ["Te", "4c", 0.25, 0.25, 0.25]], "relaxed_in": "optB86b-vdW", "starting_structure": "a measured one from the Crystallography Open Database"}, "values": {"lowest_optical_vibration_at_Γ_in_cm⁻¹": 103, "highest_vibration_at_Γ_without_the_longitudinal_shift_in_cm⁻¹": 103}, "notes_on_the_results": {"notes": ["Optical vibrations at Γ in cm⁻¹: 103 (×3). Its kinetic energy is 61% Te and 39% Hg.", "Each element's frequency in cm⁻¹, if one of its atoms moved in every primitive cell, all in step, with the other atoms held, as a root mean square over sites and directions: Hg 64 and Te 81. The root mean square of all the frequencies at Γ, with the three acoustic ones as zero, is 73 cm⁻¹."]}, "run_times": {"this_calculation": ["VASP, optB86b-vdW forces in one displaced cell for Γ phonons, 2 runs (2 atoms, 14×14×14 k-mesh): 1.9 min each on 16 vCPUs (AMD EPYC)."]}}